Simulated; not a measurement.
{"material": "amorphous Be₀.₇B₀.₃O₀.₈₄N₀.₂₁ on GaN", "family": "amorphous insulators on GaN and silicon carbide", "design": {"channel": "GaN", "host": "Be", "guest": "B", "share": 0.3, "nitrogen": 0.2}, "what": "one periodic stack of amorphous Be₀.₇B₀.₃O₀.₈₄N₀.₂₁ and GaN(0001), with two interfaces", "formula": "Be54Ga120B23H18N137O72", "method": "Quenched from the melt with the learned potential PET-MAD, and partly relaxed in r²SCAN with the channel's inner planes held. The barriers use this stack's line-up, HSE06 edges for the channel, and dielectric-dependent PBE0 edges for the vibrating glass. The channel is two mirrored halves, whose backs are capped with hydrogen and face each other across a gap.", "check_against_measurements": {"summary": "Barriers for holes were compared with 18 photoemission values from three groups, mostly of simple oxides on GaN. A change of insulator within one group's values was 0.63 eV off, against 1.03 eV for predicting no change, but among the metal oxides alone it was hardly better than predicting no change. Barriers for electrons failed the same check (1.6 eV off, no better than no change), and oxynitrides, the interface's own dipole and the other properties are unchecked.", "properties": {"barrier for holes": {"bar": "missed, with an error in a change of 0.63 eV, where 0.5 was allowed and predicting no change gives 1.03", "least_change_taken_as_resolved": "0.65 eV"}}, "failed": {"barrier for electrons": "an error in a change of 1.63 eV, against a bar of 0.50 and 1.60 for predicting no change"}}, "known_limit": "Against 12 measured cases on GaN and SiC, ten of this method's conduction edges were within about 0.8 eV, as often high as low. MgO's was about 3 eV too low, and that of an oxide of Al and Ti 1.5 eV too high. So a change in the barrier for electrons between insulators was no better than predicting none.", "caveats": ["By our own rule, a cell is partly crystallised if its cations' strongest Bragg peak is over half a perfect crystal's. Glassy ones have 0.15 to 0.4 of it, and some lie between.", "The hybrid's gaps of these glasses can miss those of real films by about 2 eV either way. Silica's is 9.9 eV against a measured 8.9 (Afanas'ev and Stesmans, 2000), and MgO's barriers on GaN are 2.3 eV for holes and 0.1 for electrons, against a measured 1.2 and 2.8 (Supardan and colleagues, 2019)."], "quench_ps": 14.4, "partly_crystallised": false, "strongest_bragg_peak_of_the_cations": 0.164, "barriers_ev": {"electrons": 3.744, "holes": 0.57}, "r2scan_gap_at_one_k_point_ev": 0.859, "largest_force_left_ev_angstrom": 0.024, "structure_from_learned_potential": {"lattice_angstrom": [[9.567, 5.524, 0.0], [-9.567, 5.524, 0.0], [0.0, 0.0, 45.82]], "sites_fractional": [["Ga", 0.0068, 0.4976, 0.6131], ["Ga", 0.1703, 0.829, 0.6084], ["Ga", 0.0038, 0.9979, 0.6128], ["Ga", 0.1718, 0.3306, 0.6127], ["Ga", 0.3359, 0.6612, 0.6107], ["Ga", 0.3411, 0.1672, 0.6142], ["Ga", 0.5018, 0.4975, 0.6128], ["Ga", 0.6763, 0.8471, 0.6121], ["Ga", 0.5076, 0.0097, 0.6123], ["Ga", 0.6755, 0.3385, 0.6102], ["Ga", 0.845, 0.6695, 0.6104], ["Ga", 0.835, 0.1709, 0.6137], ["N", 0.1708, 0.6615, 0.5971], ["N", 0.3361, 0.0004, 0.5987], ["N", 0.1723, 0.1642, 0.5996], ["N", 0.3368, 0.4952, 0.5973], ["N", 0.5026, 0.8361, 0.5997], ["N", 0.5054, 0.3346, 0.5984], ["N", 0.6724, 0.6714, 0.6017], ["N", 0.842, 0.0077, 0.5983], ["N", 0.6736, 0.171, 0.5967], ["N", 0.844, 0.5032, 0.5972], ["N", 0.0057, 0.8349, 0.5968], ["N", 0.0056, 0.3308, 0.599], ["Ga", 0.1665, 0.6648, 0.5549], ["Ga", 0.3343, 0.0011, 0.5556], ["Ga", 0.1675, 0.1662, 0.5563], ["Ga", 0.3332, 0.4986, 0.5552], ["Ga", 0.5001, 0.834, 0.556], ["Ga", 0.5002, 0.3331, 0.5557], ["Ga", 0.667, 0.6672, 0.5563], ["Ga", 0.8351, 0.002, 0.5557], ["Ga", 0.668, 0.1671, 0.555], ["Ga", 0.8352, 0.5, 0.555], ["Ga", 0.0005, 0.8341, 0.5547], ["Ga", 0.0004, 0.3326, 0.5561], ["N", 0.0, 0.5, 0.5417], ["N", 0.1667, 0.8333, 0.5417], ["N", 0.0, 0.0, 0.5417], ["N", 0.1667, 0.3333, 0.5417], ["N", 0.3333, 0.6667, 0.5417], ["N", 0.3333, 0.1667, 0.5417], ["N", 0.5, 0.5, 0.5417], ["N", 0.6667, 0.8333, 0.5417], ["N", 0.5, 0.0, 0.5417], ["N", 0.6667, 0.3333, 0.5417], ["N", 0.8333, 0.6667, 0.5417], ["N", 0.8333, 0.1667, 0.5417], ["Ga", 0.0, 0.5, 0.499], ["Ga", 0.1667, 0.8333, 0.499], ["Ga", 0.0, 0.0, 0.499], ["Ga", 0.1667, 0.3333, 0.499], ["Ga", 0.3333, 0.6667, 0.499], ["Ga", 0.3333, 0.1667, 0.499], ["Ga", 0.5, 0.5, 0.499], ["Ga", 0.6667, 0.8333, 0.499], ["Ga", 0.5, 0.0, 0.499], ["Ga", 0.6667, 0.3333, 0.499], ["Ga", 0.8333, 0.6667, 0.499], ["Ga", 0.8333, 0.1667, 0.499], ["N", 0.1667, 0.6667, 0.485], ["N", 0.3333, 1.0, 0.485], ["N", 0.1667, 0.1667, 0.485], ["N", 0.3333, 0.5, 0.485], ["N", 0.5, 0.8333, 0.485], ["N", 0.5, 0.3333, 0.485], ["N", 0.6667, 0.6667, 0.485], ["N", 0.8333, 1.0, 0.485], ["N", 0.6667, 0.1667, 0.485], ["N", 0.8333, 0.5, 0.485], ["N", 0.0, 0.8333, 0.485], ["N", 1.0, 0.3333, 0.485], ["Ga", 0.1667, 0.6667, 0.4423], ["Ga", 0.3333, 1.0, 0.4423], ["Ga", 0.1667, 0.1667, 0.4423], ["Ga", 0.3333, 0.5, 0.4423], ["Ga", 0.5, 0.8333, 0.4423], ["Ga", 0.5, 0.3333, 0.4423], ["Ga", 0.6667, 0.6667, 0.4423], ["Ga", 0.8333, 1.0, 0.4423], ["Ga", 0.6667, 0.1667, 0.4423], ["Ga", 0.8333, 0.5, 0.4423], ["Ga", 0.0, 0.8333, 0.4423], ["Ga", 1.0, 0.3333, 0.4423], ["N", 0.0, 0.5, 0.4283], ["N", 0.1667, 0.8333, 0.4283], ["N", 0.0, 0.0, 0.4283], ["N", 0.1667, 0.3333, 0.4283], ["N", 0.3333, 0.6667, 0.4283], ["N", 0.3333, 0.1667, 0.4283], ["N", 0.5, 0.5, 0.4283], ["N", 0.6667, 0.8333, 0.4283], ["N", 0.5, 0.0, 0.4283], ["N", 0.6667, 0.3333, 0.4283], ["N", 0.8333, 0.6667, 0.4283], ["N", 0.8333, 0.1667, 0.4283], ["Ga", 0.0, 0.5, 0.3856], ["Ga", 0.1667, 0.8333, 0.3856], ["Ga", 0.0, 0.0, 0.3856], ["Ga", 0.1667, 0.3333, 0.3856], ["Ga", 0.3333, 0.6667, 0.3856], ["Ga", 0.3333, 0.1667, 0.3856], ["Ga", 0.5, 0.5, 0.3856], ["Ga", 0.6667, 0.8333, 0.3856], ["Ga", 0.5, 0.0, 0.3856], ["Ga", 0.6667, 0.3333, 0.3856], ["Ga", 0.8333, 0.6667, 0.3856], ["Ga", 0.8333, 0.1667, 0.3856], ["N", 0.1667, 0.6667, 0.3716], ["N", 0.3333, 1.0, 0.3716], ["N", 0.1667, 0.1667, 0.3716], ["N", 0.3333, 0.5, 0.3716], ["N", 0.5, 0.8333, 0.3716], ["N", 0.5, 0.3333, 0.3716], ["N", 0.6667, 0.6667, 0.3716], ["N", 0.8333, 1.0, 0.3716], ["N", 0.6667, 0.1667, 0.3716], ["N", 0.8333, 0.5, 0.3716], ["N", 0.0, 0.8333, 0.3716], ["N", 1.0, 0.3333, 0.3716], ["H", 0.3333, 1.0, 0.3494], ["H", 0.1667, 0.1667, 0.3494], ["H", 0.3333, 0.5, 0.3494], ["H", 0.5, 0.8333, 0.3494], ["H", 0.6667, 0.6667, 0.3494], ["H", 0.6667, 0.1667, 0.3494], ["H", 0.8333, 0.5, 0.3494], ["H", 0.0, 0.8333, 0.3494], ["H", 1.0, 0.3333, 0.3494], ["Ga", 0.0081, 0.5047, 0.0009], ["Ga", 0.1635, 0.836, 0.0022], ["Ga", 0.9991, 0.0008, 0.0007], ["Ga", 0.1662, 0.3322, 0.0041], ["Ga", 0.333, 0.6736, 0.003], ["Ga", 0.3315, 0.1704, 0.9979], ["Ga", 0.4929, 0.4984, 0.9989], ["Ga", 0.6651, 0.8346, 0.9982], ["Ga", 0.5015, 0.0056, 0.0041], ["Ga", 0.6718, 0.3304, 0.9976], ["Ga", 0.8326, 0.673, 0.9992], ["Ga", 0.8365, 0.1697, 0.0023], ["N", 0.1647, 0.6716, 0.0159], ["N", 0.3318, 0.0049, 0.0138], ["N", 0.1673, 0.1656, 0.015], ["N", 0.3312, 0.5039, 0.0149], ["N", 0.5042, 0.8386, 0.0144], ["N", 0.5043, 0.3346, 0.0118], ["N", 0.6605, 0.6653, 0.0125], ["N", 0.8299, 0.998, 0.0138], ["N", 0.6697, 0.1691, 0.0155], ["N", 0.8354, 0.5028, 0.0108], ["N", 0.9964, 0.8346, 0.0154], ["N", 0.0019, 0.3373, 0.0162], ["Ga", 0.1658, 0.667, 0.0578], ["Ga", 0.3324, 0.0011, 0.0569], ["Ga", 0.167, 0.1656, 0.0573], ["Ga", 0.3337, 0.5006, 0.0574], ["Ga", 0.5017, 0.834, 0.0573], ["Ga", 0.5008, 0.3333, 0.0555], ["Ga", 0.6656, 0.6665, 0.056], ["Ga", 0.8326, 0.9991, 0.0566], ["Ga", 0.6677, 0.1679, 0.0576], ["Ga", 0.8333, 0.5003, 0.0556], ["Ga", 0.9991, 0.8333, 0.0573], ["Ga", 0.0002, 0.334, 0.058], ["N", 0.0, 0.5, 0.0706], ["N", 0.1667, 0.8333, 0.0706], ["N", 0.0, 0.0, 0.0706], ["N", 0.1667, 0.3333, 0.0706], ["N", 0.3333, 0.6667, 0.0706], ["N", 0.3333, 0.1667, 0.0706], ["N", 0.5, 0.5, 0.0706], ["N", 0.6667, 0.8333, 0.0706], ["N", 0.5, 0.0, 0.0706], ["N", 0.6667, 0.3333, 0.0706], ["N", 0.8333, 0.6667, 0.0706], ["N", 0.8333, 0.1667, 0.0706], ["Ga", 0.0, 0.5, 0.1134], ["Ga", 0.1667, 0.8333, 0.1134], ["Ga", 0.0, 0.0, 0.1134], ["Ga", 0.1667, 0.3333, 0.1134], ["Ga", 0.3333, 0.6667, 0.1134], ["Ga", 0.3333, 0.1667, 0.1134], ["Ga", 0.5, 0.5, 0.1134], ["Ga", 0.6667, 0.8333, 0.1134], ["Ga", 0.5, 0.0, 0.1134], ["Ga", 0.6667, 0.3333, 0.1134], ["Ga", 0.8333, 0.6667, 0.1134], ["Ga", 0.8333, 0.1667, 0.1134], ["N", 0.1667, 0.6667, 0.1273], ["N", 0.3333, 1.0, 0.1273], ["N", 0.1667, 0.1667, 0.1273], ["N", 0.3333, 0.5, 0.1273], ["N", 0.5, 0.8333, 0.1273], ["N", 0.5, 0.3333, 0.1273], ["N", 0.6667, 0.6667, 0.1273], ["N", 0.8333, 1.0, 0.1273], ["N", 0.6667, 0.1667, 0.1273], ["N", 0.8333, 0.5, 0.1273], ["N", 0.0, 0.8333, 0.1273], ["N", 1.0, 0.3333, 0.1273], ["Ga", 0.1667, 0.6667, 0.17], ["Ga", 0.3333, 1.0, 0.17], ["Ga", 0.1667, 0.1667, 0.17], ["Ga", 0.3333, 0.5, 0.17], ["Ga", 0.5, 0.8333, 0.17], ["Ga", 0.5, 0.3333, 0.17], ["Ga", 0.6667, 0.6667, 0.17], ["Ga", 0.8333, 1.0, 0.17], ["Ga", 0.6667, 0.1667, 0.17], ["Ga", 0.8333, 0.5, 0.17], ["Ga", 0.0, 0.8333, 0.17], ["Ga", 1.0, 0.3333, 0.17], ["N", 0.0, 0.5, 0.184], ["N", 0.1667, 0.8333, 0.184], ["N", 0.0, 0.0, 0.184], ["N", 0.1667, 0.3333, 0.184], ["N", 0.3333, 0.6667, 0.184], ["N", 0.3333, 0.1667, 0.184], ["N", 0.5, 0.5, 0.184], ["N", 0.6667, 0.8333, 0.184], ["N", 0.5, 0.0, 0.184], ["N", 0.6667, 0.3333, 0.184], ["N", 0.8333, 0.6667, 0.184], ["N", 0.8333, 0.1667, 0.184], ["Ga", 0.0, 0.5, 0.2267], ["Ga", 0.1667, 0.8333, 0.2267], ["Ga", 0.0, 0.0, 0.2267], ["Ga", 0.1667, 0.3333, 0.2267], ["Ga", 0.3333, 0.6667, 0.2267], ["Ga", 0.3333, 0.1667, 0.2267], ["Ga", 0.5, 0.5, 0.2267], ["Ga", 0.6667, 0.8333, 0.2267], ["Ga", 0.5, 0.0, 0.2267], ["Ga", 0.6667, 0.3333, 0.2267], ["Ga", 0.8333, 0.6667, 0.2267], ["Ga", 0.8333, 0.1667, 0.2267], ["N", 0.1667, 0.6667, 0.2407], ["N", 0.3333, 1.0, 0.2407], ["N", 0.1667, 0.1667, 0.2407], ["N", 0.3333, 0.5, 0.2407], ["N", 0.5, 0.8333, 0.2407], ["N", 0.5, 0.3333, 0.2407], ["N", 0.6667, 0.6667, 0.2407], ["N", 0.8333, 1.0, 0.2407], ["N", 0.6667, 0.1667, 0.2407], ["N", 0.8333, 0.5, 0.2407], ["N", 0.0, 0.8333, 0.2407], ["N", 1.0, 0.3333, 0.2407], ["H", 0.3333, 1.0, 0.263], ["H", 0.1667, 0.1667, 0.263], ["H", 0.3333, 0.5, 0.263], ["H", 0.5, 0.8333, 0.263], ["H", 0.6667, 0.6667, 0.263], ["H", 0.6667, 0.1667, 0.263], ["H", 0.8333, 0.5, 0.263], ["H", 0.0, 0.8333, 0.263], ["H", 1.0, 0.3333, 0.263], ["Be", 0.5245, 0.3081, 0.7517], ["O", 0.4664, 0.4789, 0.6532], ["Be", 0.062, 0.1218, 0.7868], ["Be", 0.8724, 0.6533, 0.7678], ["O", 0.941, 0.9689, 0.8471], ["N", 0.0405, 0.8354, 0.9162], ["Be", 0.7259, 0.7955, 0.755], ["Be", 0.2025, 0.0082, 0.8071], ["B", 0.2114, 0.0483, 0.7533], ["Be", 0.5194, 0.6754, 0.8204], ["Be", 0.0505, 0.7601, 0.724], ["B", 0.6253, 0.8772, 0.9297], ["Be", 0.1834, 0.5775, 0.6675], ["Be", 0.5413, 0.4115, 0.8494], ["Be", 0.683, 0.8262, 0.6808], ["O", 0.2705, 0.0132, 0.7756], ["O", 0.4306, 0.4743, 0.9607], ["Be", 0.0298, 0.9003, 0.8401], ["B", 0.0343, 0.5403, 0.7664], ["Be", 0.2716, 0.6723, 0.8453], ["N", 0.9066, 0.3986, 0.7605], ["O", 0.8092, 0.8024, 0.6869], ["Be", 0.7262, 0.3244, 0.8328], ["N", 0.6785, 0.2684, 0.9573], ["O", 0.329, 0.9569, 0.6882], ["O", 0.4757, 0.3469, 0.7233], ["O", 0.7282, 0.002, 0.6963], ["O", 0.6039, 0.5462, 0.8665], ["B", 0.7825, 0.2305, 0.9464], ["Be", 0.3498, 0.9315, 0.7629], ["O", 0.0642, 0.4964, 0.9614], ["Be", 0.8299, 0.9163, 0.8226], ["Be", 0.2935, 0.1669, 0.8366], ["B", 0.4427, 0.4521, 0.7755], ["O", 0.3919, 0.2976, 0.8554], ["Be", 0.1507, 0.6242, 0.8852], ["O", 0.0123, 0.0207, 0.6996], ["O", 0.2776, 0.8574, 0.9259], ["Be", 0.4349, 0.5949, 0.6648], ["N", 0.2146, 0.7523, 0.8202], ["O", 0.3193, 0.6134, 0.65], ["B", 0.8748, 0.2778, 0.8402], ["O", 0.988, 0.0016, 0.9603], ["Be", 0.9908, 0.0024, 0.732], ["O", 0.3657, 0.1917, 0.655], ["Be", 0.6638, 0.2153, 0.6632], ["Be", 0.2038, 0.6083, 0.947], ["Be", 0.3464, 0.7903, 0.9038], ["Be", 0.5772, 0.1534, 0.7253], ["Be", 0.1877, 0.4284, 0.7573], ["O", 0.7108, 0.3677, 0.6499], ["O", 0.7747, 0.2218, 0.916], ["Be", 0.3328, 0.2835, 0.8855], ["B", 0.4966, 0.8135, 0.7627], ["Be", 0.7019, 0.7066, 0.9446], ["Be", 0.2958, 0.3341, 0.95], ["O", 0.5296, 0.6997, 0.6884], ["O", 0.2211, 0.8258, 0.7338], ["Be", 0.791, 0.0092, 0.7725], ["O", 0.8882, 0.6473, 0.6504], ["Be", 0.217, 0.8005, 0.682], ["Be", 0.7252, 0.6858, 0.8559], ["Be", 0.8652, 0.4783, 0.8818], ["O", 0.8933, 0.036, 0.7983], ["O", 0.7451, 0.4829, 0.7738], ["O", 0.7806, 0.7268, 0.7797], ["N", 0.5307, 0.5637, 0.7963], ["O", 0.8551, 0.378, 0.8567], ["O", 0.8322, 0.7232, 0.9606], ["Be", 0.8412, 0.1185, 0.9101], ["Be", 0.7724, 0.674, 0.7116], ["Be", 0.9593, 0.3218, 0.6681], ["Be", 0.6955, 0.5616, 0.895], ["N", 0.4059, 0.8437, 0.7805], ["Be", 0.2723, 0.696, 0.728], ["N", 0.3089, 0.3888, 0.9103], ["Be", 0.2435, 0.874, 0.8481], ["O", 0.0575, 0.845, 0.8107], ["Be", 0.1536, 0.2172, 0.9089], ["B", 0.6759, 0.6811, 0.7999], ["B", 0.986, 0.7442, 0.8877], ["N", 0.1897, 0.5096, 0.8645], ["O", 0.0494, 0.7641, 0.6906], ["Be", 0.2585, 0.4952, 0.8969], ["O", 0.7397, 0.9648, 0.9152], ["O", 0.3203, 0.7228, 0.9655], ["O", 0.0935, 0.8579, 0.8666], ["O", 0.9024, 0.7094, 0.735], ["Be", 0.9856, 0.1326, 0.9486], ["O", 0.6362, 0.3879, 0.8271], ["N", 0.6935, 0.7574, 0.827], ["O", 0.1442, 0.7792, 0.6478], ["B", 0.9255, 0.2769, 0.7588], ["O", 0.6457, 0.2722, 0.7498], ["B", 0.1649, 0.3142, 0.6832], ["O", 0.1207, 0.845, 0.9632], ["O", 0.2889, 0.3422, 0.699], ["Be", 0.0242, 0.1201, 0.8326], ["O", 0.3996, 0.7057, 0.8243], ["Be", 0.4674, 0.5018, 0.9276], ["O", 0.6923, 0.9132, 0.6515], ["O", 0.9767, 0.9412, 0.6507], ["B", 0.3163, 0.9693, 0.7187], ["O", 0.1933, 0.3011, 0.654], ["O", 0.2361, 0.6089, 0.9139], ["O", 0.6364, 0.8621, 0.7713], ["O", 0.6401, 0.6868, 0.7303], ["Be", 0.132, 0.9681, 0.8933], ["B", 0.9376, 0.9245, 0.6792], ["N", 0.8136, 0.181, 0.6561], ["O", 0.32, 0.1988, 0.9579], ["N", 0.8769, 0.2016, 0.9618], ["O", 0.8109, 0.1457, 0.7511], ["N", 0.2298, 0.1294, 0.9007], ["O", 0.2996, 0.0275, 0.8357], ["O", 0.2175, 0.6655, 0.6949], ["O", 0.8406, 0.9481, 0.743], ["Be", 0.8006, 0.0442, 0.7257], ["O", 0.0516, 0.2874, 0.7656], ["Be", 0.6717, 0.3001, 0.9168], ["O", 0.768, 0.2177, 0.8212], ["B", 0.7487, 0.0409, 0.6673], ["Be", 0.7705, 0.5086, 0.6662], ["O", 0.0543, 0.317, 0.693], ["O", 0.0061, 0.6187, 0.8873], ["Be", 0.6175, 0.4361, 0.7969], ["B", 0.531, 0.703, 0.7194], ["Be", 0.9733, 0.8553, 0.9483], ["O", 0.4473, 0.0233, 0.7354], ["O", 0.6219, 0.5995, 0.9212], ["O", 0.0984, 0.0668, 0.7575], ["O", 0.1435, 0.3013, 0.9628], ["Be", 0.3501, 0.3217, 0.663], ["N", 0.3387, 0.4261, 0.7524], ["Be", 0.3976, 0.8637, 0.9475], ["B", 0.0988, 0.3849, 0.8538], ["O", 0.2534, 0.0544, 0.7254], ["O", 0.4944, 0.1687, 0.9228], ["O", 0.4872, 0.0184, 0.9625], ["O", 0.5896, 0.2212, 0.6948], ["O", 0.1605, 0.5565, 0.755], ["B", 0.7696, 0.3835, 0.7614], ["O", 0.287, 0.7753, 0.8725], ["O", 0.8433, 0.7001, 0.8794], ["B", 0.3626, 0.3721, 0.7261], ["O", 0.6421, 0.8087, 0.9555], ["B", 0.5453, 0.1457, 0.9482], ["O", 0.73, 0.4354, 0.8997], ["B", 0.1508, 0.8413, 0.934], ["Be", 0.5984, 0.3683, 0.7013], ["Be", 0.031, 0.3452, 0.9573], ["O", 0.4756, 0.3442, 0.7791], ["B", 0.0962, 0.7427, 0.8032], ["O", 0.002, 0.1784, 0.915], ["B", 0.0184, 0.7327, 0.6624], ["N", 0.4427, 0.7364, 0.7359], ["O", 0.033, 0.472, 0.6534], ["Be", 0.3397, 0.1521, 0.9267], ["N", 0.9965, 0.2605, 0.8445], ["O", 0.4919, 0.8477, 0.9221], ["B", 0.3427, 0.7724, 0.8059], ["N", 0.1622, 0.139, 0.815], ["N", 0.0175, 0.6462, 0.7807], ["O", 0.7158, 0.5175, 0.696], ["Be", 0.4229, 0.0951, 0.6697], ["O", 0.5298, 0.0805, 0.6493]]}, "structure_after_r2scan": {"lattice_angstrom": [[9.567, 5.524, 0.0], [-9.567, 5.524, 0.0], [0.0, 0.0, 45.82]], "sites_fractional": [["Ga", 0.005, 0.4983, 0.6131], ["Ga", 0.1685, 0.8297, 0.609], ["Ga", 0.0022, 0.9979, 0.6134], ["Ga", 0.1699, 0.3306, 0.6125], ["Ga", 0.3337, 0.6609, 0.6108], ["Ga", 0.3397, 0.1678, 0.6145], ["Ga", 0.4998, 0.4975, 0.6127], ["Ga", 0.6747, 0.8469, 0.6122], ["Ga", 0.5054, 0.0091, 0.6127], ["Ga", 0.6738, 0.338, 0.6105], ["Ga", 0.8428, 0.669, 0.6107], ["Ga", 0.8332, 0.1707, 0.6137], ["N", 0.1693, 0.6625, 0.5971], ["N", 0.3344, 0.0005, 0.5988], ["N", 0.1707, 0.1639, 0.5994], ["N", 0.335, 0.4953, 0.597], ["N", 0.5011, 0.8359, 0.5996], ["N", 0.5043, 0.3349, 0.5983], ["N", 0.671, 0.6715, 0.6013], ["N", 0.841, 0.0077, 0.5983], ["N", 0.6714, 0.1705, 0.5968], ["N", 0.8421, 0.503, 0.5971], ["N", 0.0037, 0.8349, 0.597], ["N", 0.0039, 0.3314, 0.5989], ["Ga", 0.1663, 0.665, 0.5551], ["Ga", 0.3341, 0.0012, 0.5559], ["Ga", 0.1673, 0.166, 0.5566], ["Ga", 0.333, 0.4986, 0.5553], ["Ga", 0.4999, 0.8342, 0.5562], ["Ga", 0.5001, 0.3332, 0.5559], ["Ga", 0.6668, 0.6672, 0.5565], ["Ga", 0.8353, 0.0022, 0.556], ["Ga", 0.6678, 0.1672, 0.5553], ["Ga", 0.8349, 0.5, 0.5552], ["Ga", 0.0003, 0.8342, 0.5551], ["Ga", 0.0003, 0.3326, 0.5562], ["N", 0.0, 0.5, 0.5417], ["N", 0.1667, 0.8333, 0.5417], ["N", 0.0, 0.0, 0.5417], ["N", 0.1667, 0.3333, 0.5417], ["N", 0.3333, 0.6667, 0.5417], ["N", 0.3333, 0.1667, 0.5417], ["N", 0.5, 0.5, 0.5417], ["N", 0.6667, 0.8333, 0.5417], ["N", 0.5, 0.0, 0.5417], ["N", 0.6667, 0.3333, 0.5417], ["N", 0.8333, 0.6667, 0.5417], ["N", 0.8333, 0.1667, 0.5417], ["Ga", 0.0, 0.5, 0.499], ["Ga", 0.1667, 0.8333, 0.499], ["Ga", 0.0, 0.0, 0.499], ["Ga", 0.1667, 0.3333, 0.499], ["Ga", 0.3333, 0.6667, 0.499], ["Ga", 0.3333, 0.1667, 0.499], ["Ga", 0.5, 0.5, 0.499], ["Ga", 0.6667, 0.8333, 0.499], ["Ga", 0.5, 0.0, 0.499], ["Ga", 0.6667, 0.3333, 0.499], ["Ga", 0.8333, 0.6667, 0.499], ["Ga", 0.8333, 0.1667, 0.499], ["N", 0.1667, 0.6667, 0.485], ["N", 0.3333, 1.0, 0.485], ["N", 0.1667, 0.1667, 0.485], ["N", 0.3333, 0.5, 0.485], ["N", 0.5, 0.8333, 0.485], ["N", 0.5, 0.3333, 0.485], ["N", 0.6667, 0.6667, 0.485], ["N", 0.8333, 1.0, 0.485], ["N", 0.6667, 0.1667, 0.485], ["N", 0.8333, 0.5, 0.485], ["N", 0.0, 0.8333, 0.485], ["N", 1.0, 0.3333, 0.485], ["Ga", 0.1667, 0.6667, 0.4423], ["Ga", 0.3333, 1.0, 0.4423], ["Ga", 0.1667, 0.1667, 0.4423], ["Ga", 0.3333, 0.5, 0.4423], ["Ga", 0.5, 0.8333, 0.4423], ["Ga", 0.5, 0.3333, 0.4423], ["Ga", 0.6667, 0.6667, 0.4423], ["Ga", 0.8333, 1.0, 0.4423], ["Ga", 0.6667, 0.1667, 0.4423], ["Ga", 0.8333, 0.5, 0.4423], ["Ga", 0.0, 0.8333, 0.4423], ["Ga", 1.0, 0.3333, 0.4423], ["N", 0.0, 0.5, 0.4283], ["N", 0.1667, 0.8333, 0.4283], ["N", 0.0, 0.0, 0.4283], ["N", 0.1667, 0.3333, 0.4283], ["N", 0.3333, 0.6667, 0.4283], ["N", 0.3333, 0.1667, 0.4283], ["N", 0.5, 0.5, 0.4283], ["N", 0.6667, 0.8333, 0.4283], ["N", 0.5, 0.0, 0.4283], ["N", 0.6667, 0.3333, 0.4283], ["N", 0.8333, 0.6667, 0.4283], ["N", 0.8333, 0.1667, 0.4283], ["Ga", 0.0, 0.5, 0.3856], ["Ga", 0.1667, 0.8333, 0.3856], ["Ga", 0.0, 0.0, 0.3856], ["Ga", 0.1667, 0.3333, 0.3856], ["Ga", 0.3333, 0.6667, 0.3856], ["Ga", 0.3333, 0.1667, 0.3856], ["Ga", 0.5, 0.5, 0.3856], ["Ga", 0.6667, 0.8333, 0.3856], ["Ga", 0.5, 0.0, 0.3856], ["Ga", 0.6667, 0.3333, 0.3856], ["Ga", 0.8333, 0.6667, 0.3856], ["Ga", 0.8333, 0.1667, 0.3856], ["N", 0.1667, 0.6667, 0.3716], ["N", 0.3333, 1.0, 0.3716], ["N", 0.1667, 0.1667, 0.3716], ["N", 0.3333, 0.5, 0.3716], ["N", 0.5, 0.8333, 0.3716], ["N", 0.5, 0.3333, 0.3716], ["N", 0.6667, 0.6667, 0.3716], ["N", 0.8333, 1.0, 0.3716], ["N", 0.6667, 0.1667, 0.3716], ["N", 0.8333, 0.5, 0.3716], ["N", 0.0, 0.8333, 0.3716], ["N", 1.0, 0.3333, 0.3716], ["H", 0.3333, 1.0, 0.3494], ["H", 0.1667, 0.1667, 0.3494], ["H", 0.3333, 0.5, 0.3494], ["H", 0.5, 0.8333, 0.3494], ["H", 0.6667, 0.6667, 0.3494], ["H", 0.6667, 0.1667, 0.3494], ["H", 0.8333, 0.5, 0.3494], ["H", 0.0, 0.8333, 0.3494], ["H", 1.0, 0.3333, 0.3494], ["Ga", 0.0046, 0.5003, 0.9995], ["Ga", 0.1598, 0.8334, 0.0014], ["Ga", 0.9949, 0.9995, 0.999], ["Ga", 0.164, 0.332, 0.0033], ["Ga", 0.3301, 0.6709, 0.0024], ["Ga", 0.3275, 0.1681, 0.9978], ["Ga", 0.4904, 0.4959, 0.9988], ["Ga", 0.662, 0.8313, 0.9988], ["Ga", 0.4979, 0.0032, 0.0036], ["Ga", 0.6671, 0.3273, 0.9974], ["Ga", 0.8293, 0.6692, 0.9992], ["Ga", 0.833, 0.1673, 0.0018], ["N", 0.161, 0.6686, 0.0153], ["N", 0.3283, 0.0021, 0.0137], ["N", 0.1627, 0.163, 0.0145], ["N", 0.33, 0.503, 0.015], ["N", 0.5008, 0.8365, 0.0143], ["N", 0.5007, 0.3321, 0.0121], ["N", 0.6583, 0.6632, 0.0129], ["N", 0.8273, 0.9961, 0.0138], ["N", 0.666, 0.1664, 0.0155], ["N", 0.8327, 0.4995, 0.0108], ["N", 0.9934, 0.8337, 0.0148], ["N", 0.9986, 0.3347, 0.016], ["Ga", 0.1651, 0.6666, 0.0573], ["Ga", 0.3318, 0.0008, 0.0567], ["Ga", 0.1661, 0.1651, 0.0567], ["Ga", 0.3335, 0.5005, 0.0571], ["Ga", 0.5012, 0.8338, 0.057], ["Ga", 0.5004, 0.333, 0.0554], ["Ga", 0.6653, 0.6661, 0.056], ["Ga", 0.8327, 0.9991, 0.0564], ["Ga", 0.6673, 0.1675, 0.0574], ["Ga", 0.8332, 0.4998, 0.0553], ["Ga", 0.9987, 0.8336, 0.0567], ["Ga", 1.0, 0.334, 0.0576], ["N", 0.0, 0.5, 0.0706], ["N", 0.1667, 0.8333, 0.0706], ["N", 0.0, 0.0, 0.0706], ["N", 0.1667, 0.3333, 0.0706], ["N", 0.3333, 0.6667, 0.0706], ["N", 0.3333, 0.1667, 0.0706], ["N", 0.5, 0.5, 0.0706], ["N", 0.6667, 0.8333, 0.0706], ["N", 0.5, 0.0, 0.0706], ["N", 0.6667, 0.3333, 0.0706], ["N", 0.8333, 0.6667, 0.0706], ["N", 0.8333, 0.1667, 0.0706], ["Ga", 0.0, 0.5, 0.1134], ["Ga", 0.1667, 0.8333, 0.1134], ["Ga", 0.0, 0.0, 0.1134], ["Ga", 0.1667, 0.3333, 0.1134], ["Ga", 0.3333, 0.6667, 0.1134], ["Ga", 0.3333, 0.1667, 0.1134], ["Ga", 0.5, 0.5, 0.1134], ["Ga", 0.6667, 0.8333, 0.1134], ["Ga", 0.5, 0.0, 0.1134], ["Ga", 0.6667, 0.3333, 0.1134], ["Ga", 0.8333, 0.6667, 0.1134], ["Ga", 0.8333, 0.1667, 0.1134], ["N", 0.1667, 0.6667, 0.1273], ["N", 0.3333, 1.0, 0.1273], ["N", 0.1667, 0.1667, 0.1273], ["N", 0.3333, 0.5, 0.1273], ["N", 0.5, 0.8333, 0.1273], ["N", 0.5, 0.3333, 0.1273], ["N", 0.6667, 0.6667, 0.1273], ["N", 0.8333, 1.0, 0.1273], ["N", 0.6667, 0.1667, 0.1273], ["N", 0.8333, 0.5, 0.1273], ["N", 0.0, 0.8333, 0.1273], ["N", 1.0, 0.3333, 0.1273], ["Ga", 0.1667, 0.6667, 0.17], ["Ga", 0.3333, 1.0, 0.17], ["Ga", 0.1667, 0.1667, 0.17], ["Ga", 0.3333, 0.5, 0.17], ["Ga", 0.5, 0.8333, 0.17], ["Ga", 0.5, 0.3333, 0.17], ["Ga", 0.6667, 0.6667, 0.17], ["Ga", 0.8333, 1.0, 0.17], ["Ga", 0.6667, 0.1667, 0.17], ["Ga", 0.8333, 0.5, 0.17], ["Ga", 0.0, 0.8333, 0.17], ["Ga", 1.0, 0.3333, 0.17], ["N", 0.0, 0.5, 0.184], ["N", 0.1667, 0.8333, 0.184], ["N", 0.0, 0.0, 0.184], ["N", 0.1667, 0.3333, 0.184], ["N", 0.3333, 0.6667, 0.184], ["N", 0.3333, 0.1667, 0.184], ["N", 0.5, 0.5, 0.184], ["N", 0.6667, 0.8333, 0.184], ["N", 0.5, 0.0, 0.184], ["N", 0.6667, 0.3333, 0.184], ["N", 0.8333, 0.6667, 0.184], ["N", 0.8333, 0.1667, 0.184], ["Ga", 0.0, 0.5, 0.2267], ["Ga", 0.1667, 0.8333, 0.2267], ["Ga", 0.0, 0.0, 0.2267], ["Ga", 0.1667, 0.3333, 0.2267], ["Ga", 0.3333, 0.6667, 0.2267], ["Ga", 0.3333, 0.1667, 0.2267], ["Ga", 0.5, 0.5, 0.2267], ["Ga", 0.6667, 0.8333, 0.2267], ["Ga", 0.5, 0.0, 0.2267], ["Ga", 0.6667, 0.3333, 0.2267], ["Ga", 0.8333, 0.6667, 0.2267], ["Ga", 0.8333, 0.1667, 0.2267], ["N", 0.1667, 0.6667, 0.2407], ["N", 0.3333, 1.0, 0.2407], ["N", 0.1667, 0.1667, 0.2407], ["N", 0.3333, 0.5, 0.2407], ["N", 0.5, 0.8333, 0.2407], ["N", 0.5, 0.3333, 0.2407], ["N", 0.6667, 0.6667, 0.2407], ["N", 0.8333, 1.0, 0.2407], ["N", 0.6667, 0.1667, 0.2407], ["N", 0.8333, 0.5, 0.2407], ["N", 0.0, 0.8333, 0.2407], ["N", 1.0, 0.3333, 0.2407], ["H", 0.3333, 1.0, 0.263], ["H", 0.1667, 0.1667, 0.263], ["H", 0.3333, 0.5, 0.263], ["H", 0.5, 0.8333, 0.263], ["H", 0.6667, 0.6667, 0.263], ["H", 0.6667, 0.1667, 0.263], ["H", 0.8333, 0.5, 0.263], ["H", 0.0, 0.8333, 0.263], ["H", 1.0, 0.3333, 0.263], ["Be", 0.5029, 0.2951, 0.751], ["O", 0.4627, 0.4808, 0.6527], ["Be", 0.0371, 0.0658, 0.7922], ["Be", 0.8599, 0.6512, 0.7677], ["O", 0.9112, 0.9569, 0.8501], ["N", 0.0293, 0.8212, 0.916], ["Be", 0.7173, 0.7959, 0.7553], ["Be", 0.1994, 0.9868, 0.8093], ["B", 0.2066, 0.0443, 0.7558], ["Be", 0.5045, 0.6624, 0.8197], ["Be", 0.0421, 0.7597, 0.7248], ["B", 0.6238, 0.8763, 0.9318], ["Be", 0.1796, 0.5812, 0.6675], ["Be", 0.526, 0.398, 0.849], ["Be", 0.6793, 0.8287, 0.6811], ["O", 0.2681, 0.009, 0.7776], ["O", 0.4353, 0.4716, 0.9604], ["Be", 0.028, 0.9189, 0.8391], ["B", 0.0214, 0.5382, 0.764], ["Be", 0.2566, 0.6576, 0.8445], ["N", 0.8923, 0.3996, 0.7574], ["O", 0.8054, 0.8034, 0.6865], ["Be", 0.7118, 0.3168, 0.8309], ["N", 0.6692, 0.2645, 0.9572], ["O", 0.3205, 0.963, 0.6889], ["O", 0.468, 0.3466, 0.7224], ["O", 0.7242, 0.9995, 0.6959], ["O", 0.5908, 0.5339, 0.8658], ["B", 0.7728, 0.2266, 0.9462], ["Be", 0.3442, 0.9282, 0.7636], ["O", 0.0529, 0.4849, 0.9603], ["Be", 0.8063, 0.9046, 0.8247], ["Be", 0.2819, 0.1427, 0.8399], ["B", 0.4285, 0.4467, 0.774], ["O", 0.3771, 0.2826, 0.8562], ["Be", 0.1397, 0.6142, 0.8848], ["O", 0.0117, 0.0162, 0.7012], ["O", 0.2714, 0.8504, 0.9254], ["Be", 0.4307, 0.5955, 0.665], ["N", 0.198, 0.7358, 0.82], ["O", 0.3142, 0.612, 0.6497], ["B", 0.859, 0.2702, 0.8391], ["O", 0.9646, 0.9835, 0.9588], ["Be", 0.9846, 0.0011, 0.7337], ["O", 0.3648, 0.1953, 0.6549], ["Be", 0.6588, 0.2143, 0.6635], ["Be", 0.1954, 0.5975, 0.9467], ["Be", 0.3364, 0.7792, 0.9033], ["Be", 0.5735, 0.1501, 0.7258], ["Be", 0.1737, 0.4267, 0.7534], ["O", 0.7084, 0.3671, 0.6501], ["O", 0.7644, 0.2207, 0.9156], ["Be", 0.3187, 0.2727, 0.8863], ["B", 0.4866, 0.8092, 0.7627], ["Be", 0.6914, 0.6946, 0.9449], ["Be", 0.2937, 0.334, 0.9502], ["O", 0.5252, 0.7019, 0.688], ["O", 0.2123, 0.8287, 0.7336], ["Be", 0.7803, 0.0077, 0.773], ["O", 0.8838, 0.6465, 0.6504], ["Be", 0.2112, 0.8042, 0.6835], ["Be", 0.7118, 0.6744, 0.8552], ["Be", 0.8522, 0.4729, 0.8804], ["O", 0.8785, 0.0216, 0.7996], ["O", 0.7318, 0.4816, 0.7736], ["O", 0.7702, 0.7256, 0.7795], ["N", 0.5189, 0.5563, 0.7949], ["O", 0.8377, 0.3692, 0.8555], ["O", 0.8215, 0.7076, 0.9602], ["Be", 0.8337, 0.1292, 0.9069], ["Be", 0.7654, 0.6745, 0.7119], ["Be", 0.9547, 0.3242, 0.6678], ["Be", 0.6852, 0.5554, 0.894], ["N", 0.3932, 0.8346, 0.7807], ["Be", 0.2635, 0.6941, 0.7282], ["N", 0.3023, 0.3817, 0.9109], ["Be", 0.2303, 0.8579, 0.8484], ["O", 0.0482, 0.8355, 0.8111], ["Be", 0.1401, 0.2077, 0.9113], ["B", 0.6631, 0.6741, 0.7993], ["B", 0.9753, 0.7369, 0.8863], ["N", 0.176, 0.4968, 0.8648], ["O", 0.0426, 0.7619, 0.6909], ["Be", 0.249, 0.4857, 0.897], ["O", 0.7502, 0.977, 0.9211], ["O", 0.315, 0.7152, 0.9647], ["O", 0.0813, 0.8547, 0.8663], ["O", 0.893, 0.7103, 0.7349], ["Be", 0.9068, 0.0697, 0.9427], ["O", 0.6172, 0.3751, 0.8258], ["N", 0.6762, 0.7447, 0.827], ["O", 0.1401, 0.781, 0.648], ["B", 0.9102, 0.2776, 0.755], ["O", 0.6319, 0.2719, 0.7492], ["B", 0.1602, 0.315, 0.6821], ["O", 0.1142, 0.8406, 0.9627], ["O", 0.2851, 0.3445, 0.6973], ["Be", 0.0011, 0.1071, 0.8362], ["O", 0.3838, 0.6907, 0.8238], ["Be", 0.4616, 0.4982, 0.9268], ["O", 0.6889, 0.9131, 0.6509], ["O", 0.977, 0.9457, 0.6514], ["B", 0.3102, 0.9726, 0.7198], ["O", 0.1885, 0.2999, 0.6529], ["O", 0.2305, 0.6025, 0.9138], ["O", 0.6271, 0.8615, 0.7714], ["O", 0.6346, 0.6894, 0.73], ["Be", 0.1196, 0.9585, 0.8935], ["B", 0.9361, 0.9249, 0.6802], ["N", 0.8105, 0.1807, 0.6558], ["O", 0.3145, 0.1947, 0.9581], ["N", 0.864, 0.1914, 0.9612], ["O", 0.791, 0.143, 0.7501], ["N", 0.2151, 0.1193, 0.9018], ["O", 0.3011, 0.0124, 0.8368], ["O", 0.215, 0.6698, 0.6944], ["O", 0.8341, 0.951, 0.7435], ["Be", 0.789, 0.0418, 0.7261], ["O", 0.0364, 0.2885, 0.7584], ["Be", 0.661, 0.2972, 0.9164], ["O", 0.7577, 0.2136, 0.8189], ["B", 0.7457, 0.0407, 0.667], ["Be", 0.7675, 0.5081, 0.6666], ["O", 0.0508, 0.3195, 0.6919], ["O", 0.9963, 0.6109, 0.8855], ["Be", 0.5999, 0.4299, 0.7958], ["B", 0.5242, 0.704, 0.7192], ["Be", 0.9623, 0.8402, 0.9479], ["O", 0.4419, 0.0205, 0.7359], ["O", 0.6144, 0.5996, 0.9198], ["O", 0.086, 0.0493, 0.7608], ["O", 0.1535, 0.317, 0.9632], ["Be", 0.3473, 0.3239, 0.6632], ["N", 0.327, 0.4242, 0.7507], ["Be", 0.3916, 0.8581, 0.9469], ["B", 0.0816, 0.3733, 0.8542], ["O", 0.2536, 0.0627, 0.728], ["O", 0.4847, 0.1628, 0.9226], ["O", 0.4807, 0.0131, 0.9622], ["O", 0.5839, 0.2187, 0.6948], ["O", 0.1489, 0.5572, 0.7521], ["B", 0.7559, 0.3843, 0.7604], ["O", 0.276, 0.7633, 0.8722], ["O", 0.8313, 0.6897, 0.8785], ["B", 0.3548, 0.3714, 0.7251], ["O", 0.6356, 0.8013, 0.9564], ["B", 0.5359, 0.1415, 0.948], ["O", 0.7196, 0.4305, 0.8994], ["B", 0.1428, 0.8325, 0.9333], ["Be", 0.5943, 0.3676, 0.7022], ["Be", 0.0249, 0.3294, 0.9555], ["O", 0.4563, 0.3353, 0.7781], ["B", 0.0816, 0.7313, 0.8028], ["O", 0.9882, 0.1765, 0.9146], ["B", 0.014, 0.7326, 0.6627], ["N", 0.4349, 0.7355, 0.7356], ["O", 0.0291, 0.4743, 0.653], ["Be", 0.3288, 0.1438, 0.9271], ["N", 0.978, 0.249, 0.8449], ["O", 0.4947, 0.8481, 0.9217], ["B", 0.3281, 0.7601, 0.8056], ["N", 0.1343, 0.0955, 0.8215], ["N", 0.006, 0.6423, 0.7793], ["O", 0.7109, 0.5166, 0.696], ["Be", 0.4208, 0.0987, 0.6707], ["O", 0.5247, 0.0802, 0.6495]]}, "definitions": "The barrier for holes is the channel's valence edge less the insulator's, and that for electrons is the insulator's conduction edge less the channel's. By our own rule, the glass's valence edge passes over one filled level for every 20 anions, which in oxides usually puts it 0.2 to 0.7 eV under the highest, and with nitrogen can put it further. Its conduction edge passes over up to as many empty levels that are spread over fewer than ten atoms.", "run_times": ["r²SCAN and HSE06 on the channel's crystal (4 atoms): 11 s on 16 vCPUs (Intel Xeon).", "melt, quench and vibrations of the glass with PET-MAD, 6 runs (151 atoms): 2,880 to 4,145 s each on 4 vCPUs (AMD EPYC).", "r²SCAN relaxation of the glass in the DFT code, 6 runs (151 atoms): 141 to 444 s each on 16 vCPUs (Intel Xeon).", "levels of the glass in the DFT code, once with HSE06 and twice with dielectric-dependent PBE0, 6 runs (151 atoms): 191 to 449 s each on 16 vCPUs (Intel Xeon).", "melt and quench of the insulator on the channel with PET-MAD, 10 runs (334 atoms): 776 to 3,225 s each on 16 vCPUs (AMD EPYC, Intel Xeon).", "r²SCAN relaxation of the stack in the DFT code, 10 runs (424 atoms): 281 to 1,135 s each on 16 vCPUs (Intel Xeon)."]}